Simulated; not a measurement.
{"formula": "MgZnSe2", "space_group": "Pmc2_1", "property": "point defect", "of": {"defect": "interstitial H"}, "method": {"name": "DD-RSH-CAM supercell at one k-point, with the atoms held where r²SCAN+rVV10 left them after a search in PBEsol, and corrected for its size", "program": "VASP 6.6.1, with our DFT code for the band gap and the permittivities, and pydefect 0.10.1 for the correction", "known_error": "Hydrogen's levels were 0.13 eV from measured ones on average in eight semiconductors."}, "notes": ["Charges from +1 to −1 were calculated, in a supercell of 48 atoms whose images lie 9.8 Å apart. There, at one mean-value k-point, away from Γ, VASP relaxed twelve defect structures with PBEsol, and then, with r²SCAN+rVV10, the best at each charge that the defect held. A relaxation stops, often at its first step in the second functional, once it is predicted to gain under 4 meV more in the first or 8 meV in the second, and that gain is counted. One that runs out of steps may have up to 50 meV left. The size correction (after Kumagai and Oba) uses a static permittivity of 7.6 to 8.1 by axis.", "VASP then ran DD-RSH-CAM on four of the defect's structures and on the perfect cell, with the atoms held. Those are the states that were stable in r²SCAN or might become so, and the hybrid hasn't tested any other charge. The valence-band top is the perfect cell's highest level, moved by r²SCAN's step from its k-point to the true top, and the gap of 3.8 eV is DD-RSH-CAM's by our DFT code. DD-RSH-CAM's share of exact exchange falls from 100% at short range to 19% at long range, which is the inverse of the crystal's electronic permittivity, and is half way between at 0.4 Å.", "Only its likeliest places were calculated, so a lower one may have been missed. Only the nearest neighbours are listed, so longer bonds may be left out.", "The remaining notes are on the crystal's structure and ground state.", "The gap in r²SCAN+rVV10 is typically 20 to 30% too narrow, by our tests."], "caution": "Some of these results are doubtful; see the notes after them.", "structure": {"cell": {"a": 4.081, "b": 7.11, "c": 6.685}, "sites": [["Mg", "2a", 0, 0.1706, 0], ["Zn", "2b", 0.5, 0.3363, 0.4994], ["Se", "2a", 0, 0.1738, 0.3841], ["Se", "2b", 0.5, 0.3436, 0.8662]], "relaxed_in": "r²SCAN+rVV10", "starting_structure": "a calculated one from the Alexandria database"}, "values": {"host_band_gap_eV": 3.8, "stable_charges": [1, -1], "transition_levels": [{"charges": "+1/-1", "above_valence_band_eV": 2.36, "below_conduction_band_eV": 1.44}]}, "ground_state": {"method": "r²SCAN+rVV10", "program": "our DFT code", "energy_above_hull_meV_per_atom": 27, "magnetic_order": "none"}, "notes_on_the_results": {"notes": ["As the Fermi level rises through the gap, the defect's charge goes from +1 to −1. (+1/−1) lies 2.36 eV above the valence-band top and 1.44 eV below the conduction-band bottom. It takes more than one electron at once (negative U), and there the charge 0 lies 0.64 eV higher.", "Counting from the valence-band top, the study from r²SCAN+rVV10's energies, in HSE06's gap of 3.0 eV, has (+1/−1) at 1.73 eV. That puts (+1/−1) 1.27 eV below HSE06's conduction-band bottom.", "At a charge of +1, it has 1 Se at 1.48 Å, and one Zn atom has moved 0.8 Å away from it. At a charge of −1, it has 2 Mg at 1.89 Å.", "Another form of this crystal is 3 meV per atom lower, so this one may be unstable to a distortion that this supercell can't hold."]}, "run_times": {"this_property": ["Our DFT code, r²SCAN DFPT permittivity and Born charges with their ground state (8 atoms, 90 k-points, further k-points of its own for the field's response): 32 s on 16 vCPUs (AMD EPYC).", "Our DFT code, RPA@r²SCAN dielectric matrix at one q-point with its ground state (8 atoms, 2 k-points, 809 empty bands, 150 eV screening cutoff): 14 s on 16 vCPUs (Intel Xeon).", "Our DFT code, DD-RSH-CAM single point (8 atoms, 54 k-points): 24 s on 16 vCPUs (AMD EPYC).", "Our DFT code, r²SCAN single point, 2 runs (8 atoms): 7 s (54 k-points) and 10 s (192 k-points) on 4 vCPUs (AMD EPYC).", "Our DFT code, r²SCAN single point with band energies, 2 runs (8 atoms, 54 k-points): 8 s (bands at 4 k-points) and 16 s (bands at 78 k-points) on 4 vCPUs (AMD EPYC).", "Our DFT code, HSE06 single point (8 atoms, 54 k-points): 43 s on 16 vCPUs (Intel Xeon).", "Our DFT code, r²SCAN single point with band energies (8 atoms, 108 k-points, bands at 4 k-points): 7 s on 4 vCPUs (AMD EPYC).", "Our DFT code, r²SCAN DFPT Γ-point phonons, permittivity and Born charges with their ground state (8 atoms, 90 k-points, further k-points of its own for the field's response): 95 s on 16 vCPUs (Intel Xeon).", "pydefect, finite-size charge corrections, 18 runs: 2 to 3 s each on 4 vCPUs (AMD EPYC), summing to 40 s.", "Its runs, timed or not, include those on the perfect crystal, and the semilocal search for the defect's structures."]}}